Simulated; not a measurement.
{"formula": "CaHf2Zn9", "space_group": "R-3m", "property": "magnetic moments under pressure", "method": {"name": "r²SCAN, from cells of slightly less and more volume with the shape and atoms relaxed, at 0 K", "program": "dft", "known_error": "In our tests of r²SCAN on three strongly magnetic metals, the net moment's fall with pressure was within 12% of the measured one in two of them, but three times too small in YFe₂, and in 29 crystals whose d ln m/d ln V was 1 or more, another meta-GGA found no magnetic order in half, and typically differed by a factor of two in the rest."}, "notes": ["The values leave out spin–orbit coupling.", "The remaining notes are on the crystal's structure and ground state.", "r²SCAN can give a metal moments that are too large, or that the real one lacks, and can choose the wrong order."], "structure": {"cell": {"a": 5.225, "c": 25.005}, "sites": [["Ca", "3a", 0, 0, 0], ["Hf", "6c", 0, 0, 0.1457], ["Zn", "3b", 0, 0, 0.5], ["Zn", "6c", 0, 0, 0.3352], ["Zn", "18h", 0.1631, 0.8369, 0.2479]], "relaxed_in": "r²SCAN", "starting_structure": "a calculated one from the Alexandria database"}, "values": {"log_moment_slope_with_log_volume": 0.48, "hydrostatic_bulk_modulus_GPa": 96.5}, "ground_state": {"method": "r²SCAN", "program": "dft", "energy_above_hull_meV_per_atom": 7, "magnetic_order": "ferromagnetic"}, "notes_on_the_results": {"notes": ["With 2% less and more volume (steps of 0.02 in ln V), and the shape and atoms relaxed, in the same magnetic order, the pressure changes by +2.02 and −1.84 GPa, which is a bulk modulus of 96.5 GPa. Each 1% of volume changes a by 0.33% and c by 0.33%.", "The integral of the spin density's size, which is 0.14 μB per atom, changes by −1.08% when squeezed and by +0.83% when stretched, so d ln m/d ln V is 0.48. The net moment changes by −0.015 and +0.010 μB per formula unit."]}, "run_times": {"this_property": ["r²SCAN relaxation in a fixed cell, 5 runs (12 atoms, 500 k-points, spin-polarised): from 13 s (1 step) to 44 s (3 steps) on 16 vCPUs, summing to 2.4 min."]}}